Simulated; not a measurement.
{"formula": "Ba3HoRu2O9", "space_group": "P6_3/mmc", "property": "effective masses", "method": {"name": "r²SCAN without spin–orbit coupling or phonons, as the bare bands' conductivity masses, averaged over each edge's carriers at 300 K", "program": "Our DFT code and BoltzTraP2 26.3.1", "known_error": "We have no test on magnets or on bands as narrow as its electrons' and holes', whose masses depend strongly on the functional, and whose real carriers often hop as small polarons."}, "notes": ["A carrier's mass is the harmonic mean over directions.", "The distance to the next band is the least at one k-point, among the states within 0.1 eV of the edge.", "Real 4f levels, which are left out, can lie within the gap, and then take the place of a band edge.", "The moments are held in their order, which a real crystal may have lost at 300 K. Another order, even of nearly the same energy, can halve or double a heavy mass.", "Values are capped at 50 mₑ. A heavier mass is only rough, and the interpolation's noise can make it far too light.", "The remaining notes are on the crystal's structure and ground state.", "Ho is calculated as trivalent, with its 4f electrons held in the core, so their moment and levels are left out. Its PAW file is pslibrary's, regenerated with an added f projector that was set by agreement with VASP.", "r²SCAN can choose the wrong magnetic order, or give one to a crystal that really has none."], "caution": "Some of these results are doubtful; see the notes after them.", "values": {"electron_mass_mₑ": 9.5, "electron_masses_by_direction_mₑ": {"in the ab plane": 6.5, "along c": "over 50"}, "electron_density_of_states_mass_mₑ": 14, "effective_density_of_conduction_states_at_300_K_per_cm3": 1.4e+21, "conduction_bottom_at": "A", "distance_to_the_next_conduction_band_of_its_spin_eV": 0.0, "hole_mass_mₑ": 4.5, "hole_masses_by_direction_mₑ": {"in the ab plane": 3.0, "along c": "over 50"}, "hole_density_of_states_mass_mₑ": 6.0, "effective_density_of_valence_states_at_300_K_per_cm3": 3.7e+20, "valence_top_at": "K", "distance_to_the_next_valence_band_of_its_spin_eV": 0.07}, "structure": {"cell": {"a": 5.903, "c": 14.422}, "sites": [["Ba", "2b", 0, 0, 0.25], ["Ba", "4f", "1/3", "2/3", 0.0974], ["Ho", "2a", 0, 0, 0], ["Ru", "4f", "1/3", "2/3", 0.6615], ["O", "6h", 0.5111, 0.0222, 0.25], ["O", "12k", 0.1754, 0.3508, 0.5881]], "relaxed_in": "r²SCAN", "starting_structure": "a measured one from the Crystallography Open Database"}, "ground_state": {"method": "r²SCAN", "program": "our DFT code", "energy_above_hull_meV_per_atom": 0, "magnetic_order_without_4f_moments": "antiferromagnetic"}, "notes_on_the_results": {"notes": ["Electrons, whose edge lies at A: 6.54 mₑ in the ab plane and 93 along c, with a harmonic mean of 9.48. Their density-of-states mass, with all bands and valleys, is 14.4 mₑ. Two bands of one spin meet at the edge.", "Holes, whose edge lies at K: 3.02 mₑ in the ab plane and over 100 along c, with a harmonic mean of 4.46. Their density-of-states mass, with all bands and valleys, is 6.03 mₑ. At the edge's own wavevector, the next band of its spin lies 0.19 eV lower. Among the states within 0.1 eV of the edge, that vertical distance falls to about 0.07 eV.", "HSE06 puts the valence top at H, so the holes' masses may differ from these.", "The gap of these bands, 0.68 eV, is well under HSE06's, 1.60, so their edges may be other states than the real ones, or have other shapes.", "The remaining notes are on the crystal's structure and ground state.", "Without a U, the gap in r²SCAN of a compound with moments on an open d shell can be several times too narrow.", "The ground state leaves out spin–orbit coupling, which is strong on Ru, and can change or remove the moments, and with them the order and any gap."]}, "run_times": {"this_property": ["Our DFT code, r²SCAN single point with band energies, 4 runs (30 atoms, 147 k-points, spin-polarised): from 43 s (bands at 16 k-points) to 5.3 min (bands at 320 k-points) on 16 vCPUs (AMD EPYC), summing to 12 min.", "BoltzTraP2, band interpolation and Boltzmann transport (30 atoms, 12 bands, 90 irreducible k-points): 5 s on 4 vCPUs (AMD EPYC).", "Together these used 3.2 vCPU-hours."]}}